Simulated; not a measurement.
{"formula": "CaY3Te4", "space_group": "Cmmm", "property": "plasma frequency and Fermi velocity", "method": {"name": "r²SCAN+rVV10", "program": "The DFT code and BoltzTraP2 26.3.1", "known_error": "In our tests on 28 metals, its plasma frequencies missed the measured ones by 13% in the median and were mostly too high, most of all in the magnets Fe and FeSn, at 1.7 and 2.6 times the measured."}, "notes": ["BoltzTraP2 interpolated the bands from 16000 irreducible k-points. The sums over the Fermi surface are at 300 K, without spin–orbit coupling. The plasma frequency is Drude's, unscreened. All electrons are taken to have one mean free path λ, which isn't calculated. Correlations that make electrons heavier are left out."], "values": {"plasma_frequency_eV": 4.44, "rms_fermi_velocity_1e5_m_per_s": 6.78, "resistivity_times_mean_free_path_1e-16_ohm_m2": 17.9, "lowest_plasma_frequency_eV": 4.18, "highest_plasma_frequency_eV": 4.78, "resistivity_times_mean_free_path_along_best_axis_1e-16_ohm_m2": 15.7, "resistivity_times_mean_free_path_along_worst_axis_1e-16_ohm_m2": 19.7}, "structure": {"cell": {"a": 8.745, "b": 12.362, "c": 4.352}, "sites": [["Ca", "2a", 0, 0, 0], ["Y", "2b", 0.5, 0, 0], ["Y", "4f", 0.25, 0.25, 0.5], ["Te", "4h", 0.2515, 0, 0.5], ["Te", "4i", 0, 0.2504, 0]], "relaxed_in": "r²SCAN+rVV10", "starting_structure": "a calculated one from the Alexandria database"}, "ground_state": {"method": "r²SCAN+rVV10", "program": "dft", "energy_above_hull_meV_per_atom": 35, "magnetic_order": "none"}, "notes_on_the_results": {"notes": ["The plasma frequency is 4.78 eV along c, 4.34 along b and 4.18 along a, with a root mean square of 4.44. On their own k-mesh, these sums have 0.48 states per eV and atom at the Fermi level.", "The resistivity times λ is 15.7 × 10⁻¹⁶ Ω m² along c, 18.6 along b and 19.7 along a, with a harmonic mean of 17.9."]}, "run_times": {"this_property": ["r²SCAN+rVV10 single point with band energies, 23 runs (8 atoms, 224 k-points): from 10 s (bands at 65 k-points) to 57 s (bands at 2,286 k-points) on 16 vCPUs (AMD EPYC), summing to 12 min.", "BoltzTraP2, band interpolation and Boltzmann transport, 5 runs (8 atoms): from 4 s (4 bands, 65 irreducible k-points) to 44 s (5 bands, 2,662 irreducible k-points) on 4 vCPUs (Intel Xeon), summing to 65 s.", "BoltzTraP2, band interpolation and Boltzmann transport, 2 runs (8 atoms, 5 bands): 2.9 min (7,456 irreducible k-points) and 22 min (16,000 irreducible k-points) on 32 vCPUs.", "Together these used 17 vCPU-hours."]}}